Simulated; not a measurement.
{"formula": "Sr2PdZn7", "space_group": "P-4m2", "property": "Bader charges", "method": {"name": "r²SCAN, with Bader's analysis of the density", "program": "our DFT code", "known_error": "In our tests on over 100 crystals, our DFT code's and VASP's mean charges of an element differed by 0.01 e in the median, and by about 0.3 e at most, in perchlorates, where our DFT code's match a calculation with all the electrons."}, "notes": ["Sites are numbered by element in the order of the structure's list, and are given only where an element's atoms differ by 0.05 e or more.", "A Bader charge is not an oxidation state: in a salt it's usually smaller, and in an alloy it also counts how the atoms share the space.", "Our own script averages the atoms' charges, and gives any maximum of the density on a bond between two like atoms of a non-metal or metalloid to those atoms.", "Electrons between the atoms, as in an electride, count as an atom's unless the density has a maximum there."], "structure": {"cell": {"a": 4.351, "c": 10.531}, "sites": [["Sr", "2g", 0, 0.5, 0.2467], ["Pd", "1a", 0, 0, 0], ["Zn", "1b", 0.5, 0.5, 0], ["Zn", "1c", 0.5, 0.5, 0.5], ["Zn", "1d", 0, 0, 0.5], ["Zn", "2g", 0, 0.5, 0.6273], ["Zn", "2g", 0, 0.5, 0.8737]], "relaxed_in": "r²SCAN", "starting_structure": "a calculated one from the Alexandria database"}, "values": {"mean_charges_e": {"Sr": 1.38, "Pd": -0.82, "Zn": -0.28}, "charges_of_unlike_sites_e": {"Zn1": -0.16, "Zn2": -0.24, "Zn3": -0.26, "Zn4": -0.44, "Zn5": -0.21}, "mean_basin_volumes_Å3": {"Sr": 19.2, "Pd": 23.5, "Zn": 19.6}}, "ground_state": {"method": "r²SCAN", "program": "our DFT code", "energy_above_hull_meV_per_atom": 40, "magnetic_order": "none"}, "run_times": {"this_property": ["Our DFT code, r²SCAN single point with Bader charges (10 atoms, 432 k-points): 39 s on 4 vCPUs (AMD EPYC)."]}}